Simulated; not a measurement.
{"material": "amorphous Hf₀.₅Sr₀.₅O₁.₀₉N₀.₂₇ on 4H-SiC", "family": "amorphous insulators on GaN and silicon carbide", "design": {"channel": "4H-SiC", "host": "Sr", "guest": "Hf", "share": 0.5, "nitrogen": 0.2}, "what": "one periodic stack of amorphous Hf₀.₅Sr₀.₅O₁.₀₉N₀.₂₇ and 4H-SiC(0001), with two interfaces", "formula": "Hf21Sr21C120H24N14O54Si120", "method": "Quenched from the melt with the learned potential PET-MAD, and partly relaxed in r²SCAN with the channel's inner planes held. The barriers use this stack's line-up, HSE06 edges for the channel, and dielectric-dependent PBE0 edges for the vibrating glass. The channel is two mirrored halves, whose backs are capped with hydrogen and face each other across a gap.", "check_against_measurements": {"summary": "Barriers for holes were compared with 18 photoemission values from three groups, mostly of simple oxides on GaN. A change of insulator within one group's values was 0.63 eV off, against 1.03 eV for predicting no change, but among the metal oxides alone it was hardly better than predicting no change. Barriers for electrons failed the same check (1.6 eV off, no better than no change), and oxynitrides, the interface's own dipole and the other properties are unchecked.", "properties": {"barrier for holes": {"bar": "missed, with an error in a change of 0.63 eV, where 0.5 was allowed and predicting no change gives 1.03", "least_change_taken_as_resolved": "0.65 eV"}}, "failed": {"barrier for electrons": "an error in a change of 1.63 eV, against a bar of 0.50 and 1.60 for predicting no change"}}, "known_limit": "Against 12 measured cases on GaN and SiC, ten of this method's conduction edges were within about 0.8 eV, as often high as low. MgO's was about 3 eV too low, and that of an oxide of Al and Ti 1.5 eV too high. So a change in the barrier for electrons between insulators was no better than predicting none.", "caveats": ["By our own rule, a cell is partly crystallised if its cations' strongest Bragg peak is over half a perfect crystal's. Glassy ones have 0.15 to 0.4 of it, and some lie between.", "The hybrid's gaps of these glasses can miss those of real films by about 2 eV either way. Silica's is 9.9 eV against a measured 8.9 (Afanas'ev and Stesmans, 2000), and MgO's barriers on GaN are 2.3 eV for holes and 0.1 for electrons, against a measured 1.2 and 2.8 (Supardan and colleagues, 2019)."], "against_photoemission": "This very pair wasn't compared. In the check's Al₂Hf₂O₇ on 4H-SiC, the insulator's conduction edge over the channel's valence edge is 0.24 eV below one group's measured value, and the barrier for holes is 1.01 eV above one group's measured value. In the check's HfO₂ on 4H-SiC, the insulator's conduction edge over the channel's valence edge is 0.23 eV above one group's measured value, and the barrier for holes is 0.57 eV above one group's measured value. Nitrogen moves the valence edge, and this design may miss by another amount.", "quench_ps": 13.8, "partly_crystallised": false, "strongest_bragg_peak_of_the_cations": 0.294, "barriers_ev": {"electrons": -0.054, "holes": 1.075}, "r2scan_gap_at_one_k_point_ev": 1.561, "largest_force_left_ev_angstrom": 0.081, "structure_from_learned_potential": {"lattice_angstrom": [[9.228, 5.328, 0.0], [-9.228, 5.328, 0.0], [0.0, 0.0, 47.031]], "sites_fractional": [["Si", 0.0064, 0.5053, 0.5839], ["Si", 0.1616, 0.8398, 0.5829], ["Si", 0.9985, 0.0044, 0.5822], ["Si", 0.1696, 0.3335, 0.5833], ["Si", 0.3444, 0.6669, 0.5838], ["Si", 0.3323, 0.1666, 0.5833], ["Si", 0.4992, 0.4996, 0.5747], ["Si", 0.6687, 0.8398, 0.5825], ["Si", 0.4973, 0.9976, 0.5854], ["Si", 0.6669, 0.333, 0.5829], ["Si", 0.8317, 0.6649, 0.5849], ["Si", 0.8364, 0.1736, 0.5841], ["C", 0.1734, 0.6733, 0.5711], ["C", 0.3327, 0.0016, 0.5699], ["C", 0.1678, 0.167, 0.5693], ["C", 0.3326, 0.499, 0.5679], ["C", 0.5016, 0.8358, 0.5693], ["C", 0.4999, 0.3321, 0.569], ["C", 0.6671, 0.6682, 0.5695], ["C", 0.8345, 0.0054, 0.5692], ["C", 0.6651, 0.1663, 0.5702], ["C", 0.8346, 0.5004, 0.5704], ["C", 0.9941, 0.8334, 0.5692], ["C", 0.0044, 0.3378, 0.5698], ["Si", 0.1683, 0.6683, 0.5301], ["Si", 0.3331, 0.9998, 0.5297], ["Si", 0.1664, 0.1661, 0.5293], ["Si", 0.3322, 0.5, 0.5281], ["Si", 0.5, 0.8345, 0.5295], ["Si", 0.4998, 0.332, 0.5283], ["Si", 0.6676, 0.6677, 0.5286], ["Si", 0.8334, 0.0015, 0.5293], ["Si", 0.6666, 0.1662, 0.5299], ["Si", 0.8342, 0.5, 0.5298], ["Si", 0.9989, 0.8331, 0.5293], ["Si", 0.0003, 0.3339, 0.5297], ["C", 0.1667, 0.5, 0.5159], ["C", 0.3333, 0.8333, 0.5159], ["C", 0.1667, 1.0, 0.5159], ["C", 0.3333, 0.3333, 0.5159], ["C", 0.5, 0.6667, 0.5159], ["C", 0.5, 0.1667, 0.5159], ["C", 0.6667, 0.5, 0.5159], ["C", 0.8333, 0.8333, 0.5159], ["C", 0.6667, 1.0, 0.5159], ["C", 0.8333, 0.3333, 0.5159], ["C", 0.0, 0.6667, 0.5159], ["C", 0.0, 0.1667, 0.5159], ["Si", 0.1667, 0.5, 0.4756], ["Si", 0.3333, 0.8333, 0.4756], ["Si", 0.1667, 1.0, 0.4756], ["Si", 0.3333, 0.3333, 0.4756], ["Si", 0.5, 0.6667, 0.4756], ["Si", 0.5, 0.1667, 0.4756], ["Si", 0.6667, 0.5, 0.4756], ["Si", 0.8333, 0.8333, 0.4756], ["Si", 0.6667, 1.0, 0.4756], ["Si", 0.8333, 0.3333, 0.4756], ["Si", 0.0, 0.6667, 0.4756], ["Si", 0.0, 0.1667, 0.4756], ["C", 0.1667, 0.6667, 0.4622], ["C", 0.3333, 0.0, 0.4622], ["C", 0.1667, 0.1667, 0.4622], ["C", 0.3333, 0.5, 0.4622], ["C", 0.5, 0.8333, 0.4622], ["C", 0.5, 0.3333, 0.4622], ["C", 0.6667, 0.6667, 0.4622], ["C", 0.8333, 0.0, 0.4622], ["C", 0.6667, 0.1667, 0.4622], ["C", 0.8333, 0.5, 0.4622], ["C", 0.0, 0.8333, 0.4622], ["C", 0.0, 0.3333, 0.4622], ["Si", 0.1667, 0.6667, 0.4221], ["Si", 0.3333, 0.0, 0.4221], ["Si", 0.1667, 0.1667, 0.4221], ["Si", 0.3333, 0.5, 0.4221], ["Si", 0.5, 0.8333, 0.4221], ["Si", 0.5, 0.3333, 0.4221], ["Si", 0.6667, 0.6667, 0.4221], ["Si", 0.8333, 0.0, 0.4221], ["Si", 0.6667, 0.1667, 0.4221], ["Si", 0.8333, 0.5, 0.4221], ["Si", 0.0, 0.8333, 0.4221], ["Si", 0.0, 0.3333, 0.4221], ["C", 1.0, 0.5, 0.4088], ["C", 0.1667, 0.8333, 0.4088], ["C", 0.0, 0.0, 0.4088], ["C", 0.1667, 0.3333, 0.4088], ["C", 0.3333, 0.6667, 0.4088], ["C", 0.3333, 0.1667, 0.4088], ["C", 0.5, 0.5, 0.4088], ["C", 0.6667, 0.8333, 0.4088], ["C", 0.5, 1.0, 0.4088], ["C", 0.6667, 0.3333, 0.4088], ["C", 0.8333, 0.6667, 0.4088], ["C", 0.8333, 0.1667, 0.4088], ["Si", 1.0, 0.5, 0.3685], ["Si", 0.1667, 0.8333, 0.3685], ["Si", 0.0, 0.0, 0.3685], ["Si", 0.1667, 0.3333, 0.3685], ["Si", 0.3333, 0.6667, 0.3685], ["Si", 0.3333, 0.1667, 0.3685], ["Si", 0.5, 0.5, 0.3685], ["Si", 0.6667, 0.8333, 0.3685], ["Si", 0.5, 1.0, 0.3685], ["Si", 0.6667, 0.3333, 0.3685], ["Si", 0.8333, 0.6667, 0.3685], ["Si", 0.8333, 0.1667, 0.3685], ["C", 0.1667, 0.6667, 0.3551], ["C", 0.3333, 0.0, 0.3551], ["C", 0.1667, 0.1667, 0.3551], ["C", 0.3333, 0.5, 0.3551], ["C", 0.5, 0.8333, 0.3551], ["C", 0.5, 0.3333, 0.3551], ["C", 0.6667, 0.6667, 0.3551], ["C", 0.8333, 0.0, 0.3551], ["C", 0.6667, 0.1667, 0.3551], ["C", 0.8333, 0.5, 0.3551], ["C", 0.0, 0.8333, 0.3551], ["C", 0.0, 0.3333, 0.3551], ["H", 0.1667, 0.6667, 0.3324], ["H", 0.3333, 0.0, 0.3324], ["H", 0.1667, 0.1667, 0.3324], ["H", 0.3333, 0.5, 0.3324], ["H", 0.5, 0.8333, 0.3324], ["H", 0.5, 0.3333, 0.3324], ["H", 0.6667, 0.6667, 0.3324], ["H", 0.8333, 0.0, 0.3324], ["H", 0.6667, 0.1667, 0.3324], ["H", 0.8333, 0.5, 0.3324], ["H", 0.0, 0.8333, 0.3324], ["H", 0.0, 0.3333, 0.3324], ["Si", 0.0001, 0.5029, 0.9973], ["Si", 0.1641, 0.8396, 0.0002], ["Si", 0.9935, 0.0079, 0.996], ["Si", 0.1645, 0.3318, 0.0065], ["Si", 0.3314, 0.6653, 0.9999], ["Si", 0.3375, 0.1704, 0.9986], ["Si", 0.5034, 0.5001, 0.9982], ["Si", 0.6676, 0.835, 0.9994], ["Si", 0.4959, 0.0005, 0.0006], ["Si", 0.6652, 0.335, 0.0011], ["Si", 0.8366, 0.6669, 0.0023], ["Si", 0.8241, 0.1647, 0.9991], ["C", 0.1656, 0.6685, 0.0123], ["C", 0.3317, 0.0031, 0.0136], ["C", 0.1667, 0.1655, 0.0124], ["C", 0.334, 0.5, 0.0128], ["C", 0.4987, 0.8322, 0.0128], ["C", 0.4993, 0.3353, 0.0137], ["C", 0.6666, 0.6677, 0.0131], ["C", 0.8297, 0.002, 0.0131], ["C", 0.6621, 0.1669, 0.014], ["C", 0.8354, 0.499, 0.014], ["C", 0.9983, 0.8405, 0.0131], ["C", 0.9971, 0.3339, 0.0122], ["Si", 0.1661, 0.6671, 0.053], ["Si", 0.3333, 0.0009, 0.0535], ["Si", 0.1665, 0.1652, 0.0535], ["Si", 0.3342, 0.5004, 0.0539], ["Si", 0.5, 0.8334, 0.0533], ["Si", 0.5, 0.3337, 0.0535], ["Si", 0.6667, 0.6669, 0.0533], ["Si", 0.8325, 0.9997, 0.053], ["Si", 0.6656, 0.1662, 0.0537], ["Si", 0.8342, 0.4998, 0.0537], ["Si", 0.9996, 0.8355, 0.0532], ["Si", 0.9989, 0.3336, 0.0537], ["C", 0.1667, 0.5, 0.0668], ["C", 0.3333, 0.8333, 0.0668], ["C", 0.1667, 1.0, 0.0668], ["C", 0.3333, 0.3333, 0.0668], ["C", 0.5, 0.6667, 0.0668], ["C", 0.5, 0.1667, 0.0668], ["C", 0.6667, 0.5, 0.0668], ["C", 0.8333, 0.8333, 0.0668], ["C", 0.6667, 1.0, 0.0668], ["C", 0.8333, 0.3333, 0.0668], ["C", 0.0, 0.6667, 0.0668], ["C", 0.0, 0.1667, 0.0668], ["Si", 0.1667, 0.5, 0.1071], ["Si", 0.3333, 0.8333, 0.1071], ["Si", 0.1667, 1.0, 0.1071], ["Si", 0.3333, 0.3333, 0.1071], ["Si", 0.5, 0.6667, 0.1071], ["Si", 0.5, 0.1667, 0.1071], ["Si", 0.6667, 0.5, 0.1071], ["Si", 0.8333, 0.8333, 0.1071], ["Si", 0.6667, 1.0, 0.1071], ["Si", 0.8333, 0.3333, 0.1071], ["Si", 0.0, 0.6667, 0.1071], ["Si", 0.0, 0.1667, 0.1071], ["C", 0.1667, 0.6667, 0.1205], ["C", 0.3333, 0.0, 0.1205], ["C", 0.1667, 0.1667, 0.1205], ["C", 0.3333, 0.5, 0.1205], ["C", 0.5, 0.8333, 0.1205], ["C", 0.5, 0.3333, 0.1205], ["C", 0.6667, 0.6667, 0.1205], ["C", 0.8333, 0.0, 0.1205], ["C", 0.6667, 0.1667, 0.1205], ["C", 0.8333, 0.5, 0.1205], ["C", 0.0, 0.8333, 0.1205], ["C", 0.0, 0.3333, 0.1205], ["Si", 0.1667, 0.6667, 0.1606], ["Si", 0.3333, 0.0, 0.1606], ["Si", 0.1667, 0.1667, 0.1606], ["Si", 0.3333, 0.5, 0.1606], ["Si", 0.5, 0.8333, 0.1606], ["Si", 0.5, 0.3333, 0.1606], ["Si", 0.6667, 0.6667, 0.1606], ["Si", 0.8333, 0.0, 0.1606], ["Si", 0.6667, 0.1667, 0.1606], ["Si", 0.8333, 0.5, 0.1606], ["Si", 0.0, 0.8333, 0.1606], ["Si", 0.0, 0.3333, 0.1606], ["C", 1.0, 0.5, 0.1739], ["C", 0.1667, 0.8333, 0.1739], ["C", 0.0, 0.0, 0.1739], ["C", 0.1667, 0.3333, 0.1739], ["C", 0.3333, 0.6667, 0.1739], ["C", 0.3333, 0.1667, 0.1739], ["C", 0.5, 0.5, 0.1739], ["C", 0.6667, 0.8333, 0.1739], ["C", 0.5, 1.0, 0.1739], ["C", 0.6667, 0.3333, 0.1739], ["C", 0.8333, 0.6667, 0.1739], ["C", 0.8333, 0.1667, 0.1739], ["Si", 1.0, 0.5, 0.2141], ["Si", 0.1667, 0.8333, 0.2141], ["Si", 0.0, 0.0, 0.2141], ["Si", 0.1667, 0.3333, 0.2141], ["Si", 0.3333, 0.6667, 0.2141], ["Si", 0.3333, 0.1667, 0.2141], ["Si", 0.5, 0.5, 0.2141], ["Si", 0.6667, 0.8333, 0.2141], ["Si", 0.5, 1.0, 0.2141], ["Si", 0.6667, 0.3333, 0.2141], ["Si", 0.8333, 0.6667, 0.2141], ["Si", 0.8333, 0.1667, 0.2141], ["C", 0.1667, 0.6667, 0.2276], ["C", 0.3333, 0.0, 0.2276], ["C", 0.1667, 0.1667, 0.2276], ["C", 0.3333, 0.5, 0.2276], ["C", 0.5, 0.8333, 0.2276], ["C", 0.5, 0.3333, 0.2276], ["C", 0.6667, 0.6667, 0.2276], ["C", 0.8333, 0.0, 0.2276], ["C", 0.6667, 0.1667, 0.2276], ["C", 0.8333, 0.5, 0.2276], ["C", 0.0, 0.8333, 0.2276], ["C", 0.0, 0.3333, 0.2276], ["H", 0.1667, 0.6667, 0.2503], ["H", 0.3333, 0.0, 0.2503], ["H", 0.1667, 0.1667, 0.2503], ["H", 0.3333, 0.5, 0.2503], ["H", 0.5, 0.8333, 0.2503], ["H", 0.5, 0.3333, 0.2503], ["H", 0.6667, 0.6667, 0.2503], ["H", 0.8333, 0.0, 0.2503], ["H", 0.6667, 0.1667, 0.2503], ["H", 0.8333, 0.5, 0.2503], ["H", 0.0, 0.8333, 0.2503], ["H", 0.0, 0.3333, 0.2503], ["O", 0.0058, 0.8084, 0.8009], ["N", 0.6115, 0.8947, 0.7659], ["Sr", 0.8333, 0.4779, 0.6517], ["O", 0.3372, 0.2859, 0.9107], ["Sr", 0.3536, 0.3446, 0.7234], ["N", 0.4647, 0.0091, 0.7354], ["O", 0.3475, 0.1806, 0.9641], ["O", 0.2398, 0.3326, 0.7731], ["O", 0.042, 0.5353, 0.6857], ["O", 0.3195, 0.9261, 0.789], ["Sr", 0.7628, 0.0684, 0.8048], ["Hf", 0.2818, 0.9903, 0.7024], ["O", 0.3435, 0.8705, 0.683], ["N", 0.6543, 0.5255, 0.911], ["Sr", 0.1855, 0.9516, 0.834], ["Sr", 0.9471, 0.6391, 0.7219], ["O", 0.7784, 0.5496, 0.8429], ["Sr", 0.7061, 0.006, 0.6517], ["N", 0.8212, 0.6635, 0.6212], ["Hf", 0.378, 0.8134, 0.7645], ["O", 0.6243, 0.6132, 0.7795], ["O", 0.7544, 0.8332, 0.8178], ["Hf", 0.62, 0.2879, 0.7062], ["O", 0.309, 0.5723, 0.8907], ["O", 0.2421, 0.4029, 0.6872], ["O", 0.8943, 0.078, 0.7391], ["Hf", 0.1898, 0.6593, 0.879], ["O", 0.8419, 0.5544, 0.7766], ["N", 0.973, 0.572, 0.8974], ["Hf", 0.5115, 0.3362, 0.9351], ["O", 0.6732, 0.8377, 0.6163], ["Hf", 0.4053, 0.518, 0.7856], ["Sr", 0.8512, 0.3591, 0.8656], ["O", 0.085, 0.5158, 0.8459], ["Hf", 0.6832, 0.0409, 0.7331], ["O", 0.8439, 0.6552, 0.9677], ["O", 0.7078, 0.4884, 0.6958], ["Sr", 0.4672, 0.4762, 0.8755], ["Hf", 0.4268, 0.8287, 0.9398], ["O", 0.1379, 0.8524, 0.6174], ["Sr", 0.5302, 0.0327, 0.8838], ["O", 0.3679, 0.6499, 0.6174], ["Hf", 0.8624, 0.9517, 0.8599], ["O", 0.0075, 0.0893, 0.8287], ["O", 0.6969, 0.7459, 0.8725], ["Sr", 0.5801, 0.6248, 0.6409], ["O", 0.4018, 0.4822, 0.8265], ["O", 0.6454, 0.3283, 0.6178], ["O", 0.1932, 0.6896, 0.7446], ["Hf", 0.7558, 0.3447, 0.7725], ["O", 0.3172, 0.8343, 0.8547], ["O", 0.19, 0.3368, 0.617], ["O", 0.4364, 0.6037, 0.7407], ["Sr", 0.0311, 0.0163, 0.7723], ["Hf", 0.9631, 0.8468, 0.6411], ["Hf", 0.8171, 0.328, 0.9387], ["O", 0.6302, 0.2518, 0.9124], ["O", 0.9127, 0.3336, 0.7939], ["Hf", 0.7019, 0.6691, 0.9429], ["N", 0.9846, 0.0373, 0.9608], ["O", 0.2406, 0.0771, 0.742], ["O", 0.0191, 0.5193, 0.6183], ["Sr", 0.0372, 0.3543, 0.6499], ["O", 0.981, 0.8433, 0.8622], ["O", 0.0008, 0.0135, 0.6176], ["Hf", 0.4205, 0.1152, 0.7648], ["N", 0.0751, 0.9216, 0.6838], ["Sr", 0.1283, 0.3393, 0.8231], ["O", 0.9187, 0.7762, 0.921], ["Hf", 0.8339, 0.0438, 0.9337], ["O", 0.3473, 0.1772, 0.6182], ["O", 0.6627, 0.8768, 0.7086], ["O", 0.9127, 0.255, 0.9123], ["Sr", 0.2405, 0.7406, 0.6413], ["Hf", 0.0421, 0.6863, 0.9362], ["Sr", 0.2005, 0.1945, 0.6556], ["O", 0.6621, 0.3366, 0.9664], ["O", 0.6108, 0.9228, 0.917], ["Hf", 0.5011, 0.1605, 0.6423], ["O", 0.5914, 0.1866, 0.7937], ["Hf", 0.9024, 0.9464, 0.7003], ["O", 0.7133, 0.0317, 0.8537], ["Sr", 0.2977, 0.6439, 0.7019], ["O", 0.6716, 0.8329, 0.9637], ["N", 0.7717, 0.271, 0.733], ["Sr", 0.1516, 0.0275, 0.9268], ["Sr", 0.5075, 0.7585, 0.841], ["O", 0.5451, 0.3167, 0.7473], ["O", 0.9401, 0.0334, 0.8982], ["O", 0.9486, 0.1327, 0.6817], ["Sr", 0.02, 0.3231, 0.72], ["O", 0.8556, 0.8054, 0.7357], ["N", 0.4861, 0.9935, 0.6217], ["Sr", 0.0786, 0.6165, 0.7991], ["O", 0.4795, 0.9873, 0.9662], ["O", 0.3341, 0.6522, 0.9649], ["Hf", 0.836, 0.6594, 0.8835], ["O", 0.6753, 0.2166, 0.6705], ["Sr", 0.1938, 0.4078, 0.9316], ["Hf", 0.799, 0.6765, 0.8091], ["O", 0.3397, 0.6599, 0.7948], ["N", 0.8065, 0.1721, 0.9638], ["O", 0.844, 0.1864, 0.6182], ["N", 0.9975, 0.502, 0.9605], ["O", 0.1561, 0.846, 0.966], ["N", 0.5164, 0.5032, 0.9621], ["Hf", 0.6487, 0.7487, 0.7459], ["N", 0.4085, 0.184, 0.6841], ["O", 0.7947, 0.8234, 0.6669], ["N", 0.2554, 0.8004, 0.9163]]}, "structure_after_r2scan": {"lattice_angstrom": [[9.228, 5.328, 0.0], [-9.228, 5.328, 0.0], [0.0, 0.0, 47.031]], "sites_fractional": [["Si", 0.0063, 0.5026, 0.5841], ["Si", 0.1625, 0.8379, 0.5829], ["Si", 0.9992, 0.003, 0.5822], ["Si", 0.1703, 0.3315, 0.5834], ["Si", 0.3454, 0.6656, 0.5836], ["Si", 0.3333, 0.1652, 0.5832], ["Si", 0.4991, 0.4984, 0.5732], ["Si", 0.6691, 0.8387, 0.5823], ["Si", 0.4981, 0.9963, 0.585], ["Si", 0.6681, 0.332, 0.5828], ["Si", 0.8326, 0.6627, 0.5846], ["Si", 0.836, 0.1708, 0.5839], ["C", 0.1736, 0.6713, 0.5713], ["C", 0.3331, 0.0001, 0.5699], ["C", 0.1686, 0.1657, 0.5694], ["C", 0.3324, 0.4974, 0.5678], ["C", 0.5022, 0.8346, 0.5691], ["C", 0.5008, 0.3316, 0.569], ["C", 0.6675, 0.6667, 0.5695], ["C", 0.8351, 0.0038, 0.5691], ["C", 0.6657, 0.1654, 0.5701], ["C", 0.8355, 0.4989, 0.5703], ["C", 0.9952, 0.8325, 0.5692], ["C", 0.0046, 0.3357, 0.57], ["Si", 0.1685, 0.6682, 0.5302], ["Si", 0.3329, 0.9995, 0.5297], ["Si", 0.1663, 0.1657, 0.5294], ["Si", 0.3319, 0.4995, 0.5279], ["Si", 0.5001, 0.8345, 0.5295], ["Si", 0.4998, 0.3318, 0.5282], ["Si", 0.6676, 0.6674, 0.5284], ["Si", 0.8335, 0.0014, 0.5294], ["Si", 0.6668, 0.1661, 0.5299], ["Si", 0.8344, 0.4996, 0.5298], ["Si", 0.999, 0.8329, 0.5294], ["Si", 0.0004, 0.3334, 0.5299], ["C", 0.1667, 0.5, 0.5159], ["C", 0.3333, 0.8333, 0.5159], ["C", 0.1667, 1.0, 0.5159], ["C", 0.3333, 0.3333, 0.5159], ["C", 0.5, 0.6667, 0.5159], ["C", 0.5, 0.1667, 0.5159], ["C", 0.6667, 0.5, 0.5159], ["C", 0.8333, 0.8333, 0.5159], ["C", 0.6667, 1.0, 0.5159], ["C", 0.8333, 0.3333, 0.5159], ["C", 0.0, 0.6667, 0.5159], ["C", 0.0, 0.1667, 0.5159], ["Si", 0.1667, 0.5, 0.4756], ["Si", 0.3333, 0.8333, 0.4756], ["Si", 0.1667, 1.0, 0.4756], ["Si", 0.3333, 0.3333, 0.4756], ["Si", 0.5, 0.6667, 0.4756], ["Si", 0.5, 0.1667, 0.4756], ["Si", 0.6667, 0.5, 0.4756], ["Si", 0.8333, 0.8333, 0.4756], ["Si", 0.6667, 1.0, 0.4756], ["Si", 0.8333, 0.3333, 0.4756], ["Si", 0.0, 0.6667, 0.4756], ["Si", 0.0, 0.1667, 0.4756], ["C", 0.1667, 0.6667, 0.4622], ["C", 0.3333, 0.0, 0.4622], ["C", 0.1667, 0.1667, 0.4622], ["C", 0.3333, 0.5, 0.4622], ["C", 0.5, 0.8333, 0.4622], ["C", 0.5, 0.3333, 0.4622], ["C", 0.6667, 0.6667, 0.4622], ["C", 0.8333, 0.0, 0.4622], ["C", 0.6667, 0.1667, 0.4622], ["C", 0.8333, 0.5, 0.4622], ["C", 0.0, 0.8333, 0.4622], ["C", 0.0, 0.3333, 0.4622], ["Si", 0.1667, 0.6667, 0.4221], ["Si", 0.3333, 0.0, 0.4221], ["Si", 0.1667, 0.1667, 0.4221], ["Si", 0.3333, 0.5, 0.4221], ["Si", 0.5, 0.8333, 0.4221], ["Si", 0.5, 0.3333, 0.4221], ["Si", 0.6667, 0.6667, 0.4221], ["Si", 0.8333, 0.0, 0.4221], ["Si", 0.6667, 0.1667, 0.4221], ["Si", 0.8333, 0.5, 0.4221], ["Si", 0.0, 0.8333, 0.4221], ["Si", 0.0, 0.3333, 0.4221], ["C", 1.0, 0.5, 0.4088], ["C", 0.1667, 0.8333, 0.4088], ["C", 0.0, 0.0, 0.4088], ["C", 0.1667, 0.3333, 0.4088], ["C", 0.3333, 0.6667, 0.4088], ["C", 0.3333, 0.1667, 0.4088], ["C", 0.5, 0.5, 0.4088], ["C", 0.6667, 0.8333, 0.4088], ["C", 0.5, 1.0, 0.4088], ["C", 0.6667, 0.3333, 0.4088], ["C", 0.8333, 0.6667, 0.4088], ["C", 0.8333, 0.1667, 0.4088], ["Si", 1.0, 0.5, 0.3685], ["Si", 0.1667, 0.8333, 0.3685], ["Si", 0.0, 0.0, 0.3685], ["Si", 0.1667, 0.3333, 0.3685], ["Si", 0.3333, 0.6667, 0.3685], ["Si", 0.3333, 0.1667, 0.3685], ["Si", 0.5, 0.5, 0.3685], ["Si", 0.6667, 0.8333, 0.3685], ["Si", 0.5, 1.0, 0.3685], ["Si", 0.6667, 0.3333, 0.3685], ["Si", 0.8333, 0.6667, 0.3685], ["Si", 0.8333, 0.1667, 0.3685], ["C", 0.1667, 0.6667, 0.3551], ["C", 0.3333, 0.0, 0.3551], ["C", 0.1667, 0.1667, 0.3551], ["C", 0.3333, 0.5, 0.3551], ["C", 0.5, 0.8333, 0.3551], ["C", 0.5, 0.3333, 0.3551], ["C", 0.6667, 0.6667, 0.3551], ["C", 0.8333, 0.0, 0.3551], ["C", 0.6667, 0.1667, 0.3551], ["C", 0.8333, 0.5, 0.3551], ["C", 0.0, 0.8333, 0.3551], ["C", 0.0, 0.3333, 0.3551], ["H", 0.1667, 0.6667, 0.3324], ["H", 0.3333, 0.0, 0.3324], ["H", 0.1667, 0.1667, 0.3324], ["H", 0.3333, 0.5, 0.3324], ["H", 0.5, 0.8333, 0.3324], ["H", 0.5, 0.3333, 0.3324], ["H", 0.6667, 0.6667, 0.3324], ["H", 0.8333, 0.0, 0.3324], ["H", 0.6667, 0.1667, 0.3324], ["H", 0.8333, 0.5, 0.3324], ["H", 0.0, 0.8333, 0.3324], ["H", 0.0, 0.3333, 0.3324], ["Si", 0.9998, 0.5009, 0.9976], ["Si", 0.164, 0.8374, 0.0002], ["Si", 0.9937, 0.0048, 0.9963], ["Si", 0.1639, 0.3295, 0.0077], ["Si", 0.3307, 0.6635, 0.0], ["Si", 0.3372, 0.1684, 0.9988], ["Si", 0.5037, 0.4978, 0.9979], ["Si", 0.6676, 0.8331, 0.9994], ["Si", 0.4957, 0.9984, 0.0004], ["Si", 0.6654, 0.3327, 0.0011], ["Si", 0.8365, 0.6647, 0.0023], ["Si", 0.8244, 0.1627, 0.9991], ["C", 0.1657, 0.6672, 0.0125], ["C", 0.3317, 0.0011, 0.0135], ["C", 0.1665, 0.1637, 0.0126], ["C", 0.3338, 0.4979, 0.0127], ["C", 0.4987, 0.8306, 0.0128], ["C", 0.4996, 0.3335, 0.0136], ["C", 0.6667, 0.666, 0.013], ["C", 0.8299, 0.0001, 0.0131], ["C", 0.6621, 0.1648, 0.0139], ["C", 0.8346, 0.4971, 0.0141], ["C", 0.9984, 0.8379, 0.0132], ["C", 0.997, 0.3319, 0.0124], ["Si", 0.166, 0.667, 0.0529], ["Si", 0.3334, 0.0006, 0.0533], ["Si", 0.1665, 0.1648, 0.0537], ["Si", 0.3343, 0.5, 0.054], ["Si", 0.5, 0.8333, 0.0532], ["Si", 0.5002, 0.3334, 0.0533], ["Si", 0.6668, 0.6665, 0.0532], ["Si", 0.8323, 0.9992, 0.053], ["Si", 0.6653, 0.1656, 0.0535], ["Si", 0.834, 0.4995, 0.0536], ["Si", 0.9994, 0.8349, 0.0531], ["Si", 0.9986, 0.3331, 0.0538], ["C", 0.1667, 0.5, 0.0668], ["C", 0.3333, 0.8333, 0.0668], ["C", 0.1667, 1.0, 0.0668], ["C", 0.3333, 0.3333, 0.0668], ["C", 0.5, 0.6667, 0.0668], ["C", 0.5, 0.1667, 0.0668], ["C", 0.6667, 0.5, 0.0668], ["C", 0.8333, 0.8333, 0.0668], ["C", 0.6667, 1.0, 0.0668], ["C", 0.8333, 0.3333, 0.0668], ["C", 0.0, 0.6667, 0.0668], ["C", 0.0, 0.1667, 0.0668], ["Si", 0.1667, 0.5, 0.1071], ["Si", 0.3333, 0.8333, 0.1071], ["Si", 0.1667, 1.0, 0.1071], ["Si", 0.3333, 0.3333, 0.1071], ["Si", 0.5, 0.6667, 0.1071], ["Si", 0.5, 0.1667, 0.1071], ["Si", 0.6667, 0.5, 0.1071], ["Si", 0.8333, 0.8333, 0.1071], ["Si", 0.6667, 1.0, 0.1071], ["Si", 0.8333, 0.3333, 0.1071], ["Si", 0.0, 0.6667, 0.1071], ["Si", 0.0, 0.1667, 0.1071], ["C", 0.1667, 0.6667, 0.1205], ["C", 0.3333, 0.0, 0.1205], ["C", 0.1667, 0.1667, 0.1205], ["C", 0.3333, 0.5, 0.1205], ["C", 0.5, 0.8333, 0.1205], ["C", 0.5, 0.3333, 0.1205], ["C", 0.6667, 0.6667, 0.1205], ["C", 0.8333, 0.0, 0.1205], ["C", 0.6667, 0.1667, 0.1205], ["C", 0.8333, 0.5, 0.1205], ["C", 0.0, 0.8333, 0.1205], ["C", 0.0, 0.3333, 0.1205], ["Si", 0.1667, 0.6667, 0.1606], ["Si", 0.3333, 0.0, 0.1606], ["Si", 0.1667, 0.1667, 0.1606], ["Si", 0.3333, 0.5, 0.1606], ["Si", 0.5, 0.8333, 0.1606], ["Si", 0.5, 0.3333, 0.1606], ["Si", 0.6667, 0.6667, 0.1606], ["Si", 0.8333, 0.0, 0.1606], ["Si", 0.6667, 0.1667, 0.1606], ["Si", 0.8333, 0.5, 0.1606], ["Si", 0.0, 0.8333, 0.1606], ["Si", 0.0, 0.3333, 0.1606], ["C", 1.0, 0.5, 0.1739], ["C", 0.1667, 0.8333, 0.1739], ["C", 0.0, 0.0, 0.1739], ["C", 0.1667, 0.3333, 0.1739], ["C", 0.3333, 0.6667, 0.1739], ["C", 0.3333, 0.1667, 0.1739], ["C", 0.5, 0.5, 0.1739], ["C", 0.6667, 0.8333, 0.1739], ["C", 0.5, 1.0, 0.1739], ["C", 0.6667, 0.3333, 0.1739], ["C", 0.8333, 0.6667, 0.1739], ["C", 0.8333, 0.1667, 0.1739], ["Si", 1.0, 0.5, 0.2141], ["Si", 0.1667, 0.8333, 0.2141], ["Si", 0.0, 0.0, 0.2141], ["Si", 0.1667, 0.3333, 0.2141], ["Si", 0.3333, 0.6667, 0.2141], ["Si", 0.3333, 0.1667, 0.2141], ["Si", 0.5, 0.5, 0.2141], ["Si", 0.6667, 0.8333, 0.2141], ["Si", 0.5, 1.0, 0.2141], ["Si", 0.6667, 0.3333, 0.2141], ["Si", 0.8333, 0.6667, 0.2141], ["Si", 0.8333, 0.1667, 0.2141], ["C", 0.1667, 0.6667, 0.2276], ["C", 0.3333, 0.0, 0.2276], ["C", 0.1667, 0.1667, 0.2276], ["C", 0.3333, 0.5, 0.2276], ["C", 0.5, 0.8333, 0.2276], ["C", 0.5, 0.3333, 0.2276], ["C", 0.6667, 0.6667, 0.2276], ["C", 0.8333, 0.0, 0.2276], ["C", 0.6667, 0.1667, 0.2276], ["C", 0.8333, 0.5, 0.2276], ["C", 0.0, 0.8333, 0.2276], ["C", 0.0, 0.3333, 0.2276], ["H", 0.1667, 0.6667, 0.2503], ["H", 0.3333, 0.0, 0.2503], ["H", 0.1667, 0.1667, 0.2503], ["H", 0.3333, 0.5, 0.2503], ["H", 0.5, 0.8333, 0.2503], ["H", 0.5, 0.3333, 0.2503], ["H", 0.6667, 0.6667, 0.2503], ["H", 0.8333, 0.0, 0.2503], ["H", 0.6667, 0.1667, 0.2503], ["H", 0.8333, 0.5, 0.2503], ["H", 0.0, 0.8333, 0.2503], ["H", 0.0, 0.3333, 0.2503], ["O", 0.0076, 0.7901, 0.8015], ["N", 0.6103, 0.872, 0.766], ["Sr", 0.8328, 0.4751, 0.6524], ["O", 0.341, 0.2766, 0.9101], ["Sr", 0.3518, 0.3239, 0.7243], ["N", 0.4625, 0.9871, 0.7356], ["O", 0.3463, 0.179, 0.9643], ["O", 0.2449, 0.309, 0.7745], ["O", 0.0419, 0.5221, 0.6855], ["O", 0.3177, 0.9045, 0.7889], ["Sr", 0.7655, 0.0521, 0.8048], ["Hf", 0.2826, 0.9752, 0.7025], ["O", 0.343, 0.8531, 0.6834], ["N", 0.6575, 0.5184, 0.9118], ["Sr", 0.1865, 0.9386, 0.8346], ["Sr", 0.9499, 0.6228, 0.7233], ["O", 0.783, 0.5345, 0.8435], ["Sr", 0.7073, 0.9988, 0.6519], ["N", 0.8211, 0.6591, 0.6208], ["Hf", 0.3772, 0.7915, 0.7649], ["O", 0.6265, 0.5955, 0.7801], ["O", 0.7584, 0.8171, 0.8177], ["Hf", 0.6224, 0.2722, 0.7065], ["O", 0.3141, 0.5666, 0.8919], ["O", 0.2406, 0.3854, 0.6878], ["O", 0.8955, 0.0599, 0.7388], ["Hf", 0.1941, 0.651, 0.8798], ["O", 0.8419, 0.5357, 0.7769], ["N", 0.9764, 0.5611, 0.8981], ["Hf", 0.513, 0.3282, 0.9354], ["O", 0.6746, 0.8355, 0.6161], ["Hf", 0.408, 0.4973, 0.7862], ["Sr", 0.8585, 0.3459, 0.8662], ["O", 0.0923, 0.5043, 0.8467], ["Hf", 0.6809, 0.0188, 0.7334], ["O", 0.8441, 0.6533, 0.9677], ["O", 0.7092, 0.4737, 0.6974], ["Sr", 0.4699, 0.4709, 0.8763], ["Hf", 0.4328, 0.825, 0.9402], ["O", 0.1393, 0.8484, 0.6175], ["Sr", 0.5317, 0.0242, 0.8834], ["O", 0.3707, 0.6471, 0.6171], ["Hf", 0.8628, 0.937, 0.8603], ["O", 0.0088, 0.0732, 0.8286], ["O", 0.6978, 0.7327, 0.8724], ["Sr", 0.5821, 0.6226, 0.6402], ["O", 0.4045, 0.4626, 0.827], ["O", 0.6474, 0.3266, 0.6178], ["O", 0.1918, 0.6615, 0.7455], ["Hf", 0.7537, 0.3256, 0.773], ["O", 0.3206, 0.8229, 0.8547], ["O", 0.1925, 0.3345, 0.6172], ["O", 0.4375, 0.5802, 0.7408], ["Sr", 0.0313, 0.9981, 0.7729], ["Hf", 0.9646, 0.8417, 0.6406], ["Hf", 0.82, 0.3256, 0.9386], ["O", 0.6312, 0.2447, 0.9123], ["O", 0.9123, 0.3162, 0.7941], ["Hf", 0.7024, 0.6657, 0.9427], ["N", 0.9864, 0.0329, 0.9608], ["O", 0.2398, 0.0568, 0.7418], ["O", 0.0173, 0.5128, 0.6185], ["Sr", 0.0326, 0.3425, 0.6497], ["O", 0.9834, 0.8315, 0.8628], ["O", 0.0019, 0.0101, 0.6177], ["Hf", 0.4189, 0.0932, 0.765], ["N", 0.077, 0.9105, 0.683], ["Sr", 0.1306, 0.324, 0.8236], ["O", 0.9208, 0.7676, 0.9207], ["Hf", 0.8371, 0.0414, 0.9339], ["O", 0.3521, 0.1761, 0.6181], ["O", 0.6607, 0.8562, 0.7088], ["O", 0.916, 0.2501, 0.9124], ["Sr", 0.2395, 0.7326, 0.6412], ["Hf", 0.0451, 0.6818, 0.9367], ["Sr", 0.2021, 0.1869, 0.6556], ["O", 0.6647, 0.3329, 0.9663], ["O", 0.6151, 0.9172, 0.9168], ["Hf", 0.505, 0.1566, 0.642], ["O", 0.5904, 0.1652, 0.7941], ["Hf", 0.903, 0.931, 0.7005], ["O", 0.7137, 0.0159, 0.8533], ["Sr", 0.2971, 0.6256, 0.702], ["O", 0.6702, 0.8292, 0.9637], ["N", 0.771, 0.2506, 0.7336], ["Sr", 0.1528, 0.0222, 0.9267], ["Sr", 0.509, 0.7464, 0.8405], ["O", 0.5447, 0.2951, 0.7477], ["O", 0.9396, 0.025, 0.8981], ["O", 0.9476, 0.1174, 0.6816], ["Sr", 0.019, 0.3062, 0.7202], ["O", 0.857, 0.7876, 0.7356], ["N", 0.4871, 0.9899, 0.6214], ["Sr", 0.0788, 0.5989, 0.7998], ["O", 0.4807, 0.9843, 0.9659], ["O", 0.3332, 0.6484, 0.9651], ["Hf", 0.8396, 0.6464, 0.8841], ["O", 0.6807, 0.2108, 0.67], ["Sr", 0.2034, 0.4069, 0.9333], ["Hf", 0.801, 0.6587, 0.8096], ["O", 0.3403, 0.6378, 0.7953], ["N", 0.8088, 0.169, 0.9636], ["O", 0.8412, 0.1793, 0.618], ["N", 0.9983, 0.4975, 0.9609], ["O", 0.1567, 0.8432, 0.9659], ["N", 0.5165, 0.4998, 0.9616], ["Hf", 0.6489, 0.7261, 0.7458], ["N", 0.4098, 0.17, 0.6843], ["O", 0.7951, 0.8122, 0.6667], ["N", 0.2602, 0.7946, 0.9165]]}, "definitions": "The barrier for holes is the channel's valence edge less the insulator's, and that for electrons is the insulator's conduction edge less the channel's. By our own rule, the glass's valence edge passes over one filled level for every 20 anions, which in oxides usually puts it 0.2 to 0.7 eV under the highest, and with nitrogen can put it further. Its conduction edge passes over up to as many empty levels that are spread over fewer than ten atoms.", "run_times": ["r²SCAN and HSE06 on the channel's crystal (8 atoms): 8 s on 16 vCPUs (Intel Xeon).", "melt, quench and vibrations of the glass with PET-MAD, 6 runs (104 atoms): 900 to 2,982 s each on 4 vCPUs (AMD EPYC, Intel Xeon).", "r²SCAN relaxation of the glass in the DFT code, 6 runs (104 atoms): 321 to 3,082 s each on 16 vCPUs (AMD EPYC, Intel Xeon).", "levels of the glass in the DFT code, once with HSE06 and twice with dielectric-dependent PBE0, 6 runs (104 atoms): 497 to 1,099 s each on 16 vCPUs (AMD EPYC, Intel Xeon).", "melt and quench of the insulator on the channel with PET-MAD, 10 runs (278 atoms): 1,179 to 1,968 s each on 16 vCPUs (AMD EPYC).", "r²SCAN relaxation of the stack in the DFT code, 10 runs (374 atoms): 199 to 702 s each on 16 vCPUs (AMD EPYC, Intel Xeon)."]}